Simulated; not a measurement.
{"formula": "NaHgCl3", "space_group": "Pnma", "property": "spin–orbit splittings at the band edges", "method": {"name": "r²SCAN with spin–orbit coupling", "program": "dft", "known_error": "In our tests on 11 semiconductors with no atom heavier than tellurium, r²SCAN's split-off energies were typically 5% under the measured ones (in Carrier and Wei, arXiv:cond-mat/0403409), while its gaps are usually too narrow, and its spin splittings have had only one test against measurement (Sakano et al., arXiv:1205.3005)."}, "notes": ["The bands, and so the gap, were made self-consistent with spin–orbit coupling, with no atom moved.", "The crystal has an inversion, which with time reversal keeps every level twofold, so no band's spins are split.", "Coordinates of k are in the reciprocal axes of the conventional cell.", "The remaining notes are on the crystal's structure and ground state.", "The gap of a halide in r²SCAN+rVV10 is typically 25 to 35% too narrow, by our tests."], "caution": "The crystal's structure or ground state is in some doubt; see the notes after the results.", "values": {"r²SCAN_gap_without_the_coupling_eV": 3.09, "r²SCAN_gap_with_the_coupling_eV": 3.05, "valence_top_at": "near k = (0.42, 0, 0)", "conduction_bottom_at": "Γ", "valence_spin_splitting_meV": 0, "valence_spin_splitting_coefficient_α_eV_Å": 0, "conduction_spin_splitting_meV": 0, "conduction_spin_splitting_coefficient_α_eV_Å": 0}, "structure": {"cell": {"a": 8.219, "b": 4.063, "c": 15.493}, "sites": [["Na", "4c", 0.1287, 0.25, 0.0985], ["Hg", "4c", 0.1542, 0.25, 0.406], ["Cl", "4c", 0.1111, 0.25, 0.9151], ["Cl", "4c", 0.1478, 0.25, 0.5628], ["Cl", "4c", 0.5418, 0.25, 0.2327]], "relaxed_in": "r²SCAN+rVV10", "starting_structure": "a calculated one from the Materials Project"}, "ground_state": {"method": "r²SCAN+rVV10", "program": "dft", "energy_above_hull_meV_per_atom": 46, "magnetic_order": "none"}, "notes_on_the_results": {"notes": ["Without the coupling, neither edge is a threefold level that lies clear of the other bands, so no split-off energy is given.", "The remaining notes are on the crystal's structure and ground state.", "The crystal's relaxation moved far from the starting structure."]}, "run_times": {"this_property": ["r²SCAN single point, 2 runs (20 atoms): 19 s (16 k-points) and 36 s (80 k-points) on 4 vCPUs (AMD EPYC).", "r²SCAN single point with band energies (20 atoms, 16 k-points, bands at 44 k-points): 12 s on 16 vCPUs (AMD EPYC).", "r²SCAN single point with band energies, 2 runs (20 atoms, 16 k-points): 17 s (bands at 7 k-points) and 19 s (bands at 8 k-points) on 4 vCPUs (AMD EPYC).", "r²SCAN+SOC single point with band energies (20 atoms, 16 k-points, with a search for the band edges over many further k-points): 24 s on 16 vCPUs (AMD EPYC).", "Together these used 16 vCPU-minutes."]}}